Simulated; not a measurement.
{"formula": "BiSc(BO3)2", "space_group": "R-3", "property": "dielectric response", "method": {"name": "r²SCAN perturbation theory, at 0 K", "program": "dft", "known_error": "In our tests of r²SCAN on salts of Pb or Bi, without spin–orbit coupling, the static permittivity was typically 17% from the measured one and up to 68% (12 crystals), and no electronic permittivity under 10 was compared with a measurement."}, "notes": ["The indices and the reflectance, at normal incidence, hold well below the gap and above the vibrations, and the polarisability is by Clausius and Mossotti's relation. A single permittivity is a mean over directions, and the single index and the reflectance follow from the mean electronic permittivity. The principal indices are listed lowest first, and the birefringence is their spread.", "Tensors have x along a and y in the plane of a and b, and a Born tensor is that of the atom at its site's listed position, with a row for each direction of the field.", "The listed frequencies are harmonic, at Γ and transverse, with each degenerate set given once. Stability away from Γ wasn't calculated.", "The remaining notes are on the crystal's structure and ground state.", "With spin–orbit coupling a gap in r²SCAN is usually too narrow, so it needn't be nearer the real one than the gap without."], "structure": {"cell": {"a": 4.949, "c": 16.133}, "sites": [["Bi", "3a", 0, 0, 0], ["Sc", "3b", 0, 0, 0.5], ["B", "6c", 0, 0, 0.2438], ["O", "18f", 0.0341, 0.2937, 0.2448]], "relaxed_in": "r²SCAN", "starting_structure": "a calculated one, made by putting other elements into a structure from the Materials Project or the Crystallography Open Database and relaxing it with the learned potential PET-OMat"}, "values": {"static_permittivity": 20.0, "electronic_permittivity": 4.13, "ionic_permittivity": 15.9, "refractive_index": 2.03, "principal_refractive_indices": [1.963, 2.067, 2.067], "birefringence": 0.104, "reflectance_below_the_gap": 0.116, "electronic_polarisability_Å3_per_formula_unit": 13.9, "static_permittivity_tensor": [[19.2, 0, 0], [0, 19.2, 0], [0, 0, 21.7]], "electronic_permittivity_tensor": [[4.27, 0, 0], [0, 4.27, 0], [0, 0, 3.85]], "born_charges_e": [{"site": "Bi", "mean": 4.68, "tensor": [[4.66, 0.04, 0], [-0.04, 4.66, 0], [0, 0, 4.73]]}, {"site": "Sc", "mean": 4.25, "tensor": [[4.05, 0.26, 0], [-0.26, 4.05, 0], [0, 0, 4.64]]}, {"site": "B", "mean": 2.32, "tensor": [[3.19, -0.46, 0], [0.46, 3.19, 0], [0, 0, 0.59]]}, {"site": "O", "mean": -2.26, "tensor": [[-2.35, 0.51, 0.91], [0.3, -2.68, 0.31], [0.76, 0.39, -1.76]]}], "infrared_active_frequencies_cm-1": [116, 128, 167, 210, 309, 322, 596, 714, 938, 1206], "permittivity_that_each_adds": [4.16, 3.18, 1.46, 1.74, 3.61, 0.85, 0.08, 0.16, 0.0, 0.67], "other_optical_frequencies_cm-1": [211, 253, 365, 444, 618, 739, 945, 1241], "highest_polar_longitudinal_frequency_cm-1": 1354}, "ground_state": {"method": "r²SCAN", "program": "dft", "energy_above_hull_meV_per_atom": 0, "magnetic_order": "none"}, "notes_on_the_results": {"notes": ["Of the 15.9 that the ions add to the mean permittivity, 4.16 comes from the vibration at 116 cm⁻¹ (kinetic energy 45% O, 37% Bi and 12% Sc), 3.61 from that at 309 cm⁻¹ (64% Sc and 33% O) and 3.18 from that at 128 cm⁻¹ (60% O and 32% Bi). The polar vibrations' mean frequency, weighted by what each adds and taken over inverse squares, is 157 cm⁻¹.", "The lowest optical vibration's kinetic energy is 45% O, 37% Bi and 12% Sc, and the highest one's 75% B and 25% O.", "The structure's symmetry forbids piezoelectricity.", "The remaining notes are on the crystal's structure and ground state.", "Without spin–orbit coupling, a wide gap in r²SCAN of an oxide of Bi is typically within about 10% of the measured edge of absorption."]}, "run_times": {"this_property": ["r²SCAN DFPT Γ-point phonons, permittivity and Born charges with their ground state (10 atoms, 98 k-points, further k-points of its own for the field's response): 19 s on 16 vCPUs (AMD EPYC)."]}}